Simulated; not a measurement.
{"series": "Loss of NH3 from Ga(NH3)Z3 as a neutral molecule, in the gas", "what_changes": "the ligand Z, which stays", "about": "These values are gathered from the members' own records, and the series may have further members that aren't given here. A pair of members is compared in the methods that have both. The methods disagree on it if two put it in opposite orders, each by more than any stated margin, and it's otherwise too close to tell if one is within that margin. Signs are counted likewise. A percentage is null where the mean size is within the margin. Agreement between methods doesn't show that they're right.", "quantities": [{"quantity": "the reaction's enthalpy at 298 K, in kJ/mol", "methods_and_checks": ["Single points, in Gaussian bases, on PBE0-D3(BJ) structures, with shared vibrational and spin–orbit terms. CCSD(T) is in a triple-zeta basis, with MP2's correction to quadruple zeta. A member may never have been made. The check that follows covers only the members that are marked as within it. On 25 measured binding enthalpies of neutral ligands (mostly CO on transition metals, and amines and ethers on group 13), ωB97M-V is off by a mean of 13 kJ/mol (12%), and misses the marks that were set beforehand."], "members": [{"member": "GaH3(NH3) (Z = H)", "note": "It's within the check.", "ωB97M-V": 81.4, "PBE0-D3(BJ)": 85.6, "r²SCAN-D4": 89.9, "ωB97M(2)": 85.0, "CCSD(T)": 84.7}, {"member": "GaMe3(NH3) (Z = Me)", "note": "It's within the check.", "ωB97M-V": 64.6, "PBE0-D3(BJ)": 65.4, "r²SCAN-D4": 68.5, "ωB97M(2)": 67.0, "CCSD(T)": 67.6}, {"member": "GaEt3(NH3) (Z = Et)", "note": "It's within the check.", "ωB97M-V": 66.4, "PBE0-D3(BJ)": 66.5, "r²SCAN-D4": 68.9, "ωB97M(2)": 68.0, "CCSD(T)": 68.7}, {"member": "GaF3(NH3) (Z = F)", "note": "It's within the check.", "ωB97M-V": 150.7, "PBE0-D3(BJ)": 151.4, "r²SCAN-D4": 155.2, "ωB97M(2)": 151.8, "CCSD(T)": 154.3}, {"member": "GaCl3(NH3) (Z = Cl)", "note": "It's within the check.", "ωB97M-V": 126.5, "PBE0-D3(BJ)": 127.7, "r²SCAN-D4": 129.2, "ωB97M(2)": 128.2, "CCSD(T)": 127.3}, {"member": "GaBr3(NH3) (Z = Br)", "note": "It's within the check.", "ωB97M-V": 118.6, "PBE0-D3(BJ)": 119.3, "r²SCAN-D4": 120.0, "ωB97M(2)": 121.1, "CCSD(T)": 120.8}], "agreement": {"margin": 4.0, "all methods": {"on_each_member's_sign": {"agree": 6, "disagree": 0}, "on_each_pair's_order": {"agree": 14, "disagree": 0, "too_close_to_tell": 1}}, "PBE0-D3(BJ) against ωB97M-V": {"on_each_member's_sign": {"agree": 6, "disagree": 0}, "on_each_pair's_order": {"agree": 14, "disagree": 0, "too_close_to_tell": 1}, "mean_difference": 1.28, "mean_absolute_difference_as_percent_of_the_mean_size": 1.3, "mean_absolute_difference_in_changes_between_members_as_percent_of_their_mean_size": 3.4}, "r²SCAN-D4 against ωB97M-V": {"on_each_member's_sign": {"agree": 6, "disagree": 0}, "on_each_pair's_order": {"agree": 14, "disagree": 0, "too_close_to_tell": 1}, "mean_difference": 3.92, "mean_absolute_difference_as_percent_of_the_mean_size": 3.9, "mean_absolute_difference_in_changes_between_members_as_percent_of_their_mean_size": 6.6}, "ωB97M(2) against ωB97M-V": {"on_each_member's_sign": {"agree": 6, "disagree": 0}, "on_each_pair's_order": {"agree": 14, "disagree": 0, "too_close_to_tell": 1}, "mean_difference": 2.15, "mean_absolute_difference_as_percent_of_the_mean_size": 2.1, "mean_absolute_difference_in_changes_between_members_as_percent_of_their_mean_size": 2.5}, "CCSD(T) against ωB97M-V": {"on_each_member's_sign": {"agree": 6, "disagree": 0}, "on_each_pair's_order": {"agree": 14, "disagree": 0, "too_close_to_tell": 1}, "mean_difference": 2.53, "mean_absolute_difference_as_percent_of_the_mean_size": 2.5, "mean_absolute_difference_in_changes_between_members_as_percent_of_their_mean_size": 2.8}}}, {"quantity": "the length of the bond that breaks, in Å", "methods_and_checks": ["Relaxed in PBE0-D3(BJ), in the DFT code. On 33 measured gas-phase bond lengths, PBE0-D3(BJ) is off by a mean of 0.009 Å (0.5%), and passes the marks that were set beforehand."], "members": [{"member": "GaH3(NH3) (Z = H)", "PBE0-D3(BJ)": 2.151}, {"member": "GaMe3(NH3) (Z = Me)", "PBE0-D3(BJ)": 2.189}, {"member": "GaEt3(NH3) (Z = Et)", "PBE0-D3(BJ)": 2.194}, {"member": "GaF3(NH3) (Z = F)", "PBE0-D3(BJ)": 2.042}, {"member": "GaCl3(NH3) (Z = Cl)", "PBE0-D3(BJ)": 2.061}, {"member": "GaBr3(NH3) (Z = Br)", "PBE0-D3(BJ)": 2.066}]}]}